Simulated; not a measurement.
{"material": "amorphous Al₂Ba₂O₅ on GaN", "family": "amorphous insulators on GaN and silicon carbide", "design": {"channel": "GaN", "host": "Al", "guest": "Ba", "share": 0.5, "nitrogen": 0}, "what": "one periodic stack of amorphous Al₂Ba₂O₅ and GaN(0001), with two interfaces", "formula": "Al24Ba24Ga120H18N120O69", "method": "Quenched from the melt with the learned potential PET-MAD, and partly relaxed in r²SCAN with the channel's inner planes held. The barriers use this stack's line-up, HSE06 edges for the channel, and dielectric-dependent PBE0 edges for the vibrating glass. The channel is two mirrored halves, whose backs are capped with hydrogen and face each other across a gap.", "check_against_measurements": {"summary": "Barriers for holes were compared with 18 photoemission values from three groups, mostly of simple oxides on GaN. A change of insulator within one group's values was 0.63 eV off, against 1.03 eV for predicting no change, but among the metal oxides alone it was hardly better than predicting no change. Barriers for electrons failed the same check (1.6 eV off, no better than no change), and oxynitrides, the interface's own dipole and the other properties are unchecked.", "properties": {"barrier for holes": {"bar": "missed, with an error in a change of 0.63 eV, where 0.5 was allowed and predicting no change gives 1.03", "least_change_taken_as_resolved": "0.65 eV"}}, "failed": {"barrier for electrons": "an error in a change of 1.63 eV, against a bar of 0.50 and 1.60 for predicting no change"}}, "known_limit": "Against 12 measured cases on GaN and SiC, ten of this method's conduction edges were within about 0.8 eV, as often high as low. MgO's was about 3 eV too low, and that of an oxide of Al and Ti 1.5 eV too high. So a change in the barrier for electrons between insulators was no better than predicting none.", "caveats": ["By our own rule, a cell is partly crystallised if its cations' strongest Bragg peak is over half a perfect crystal's. Glassy ones have 0.15 to 0.4 of it, and some lie between.", "The hybrid's gaps of these glasses can miss those of real films by about 2 eV either way. Silica's is 9.9 eV against a measured 8.9 (Afanas'ev and Stesmans, 2000), and MgO's barriers on GaN are 2.3 eV for holes and 0.1 for electrons, against a measured 1.2 and 2.8 (Supardan and colleagues, 2019)."], "against_photoemission": "This very pair wasn't compared. In the check's Al₂O₃ on GaN, the insulator's conduction edge over the channel's valence edge is 0.13 eV above the median of 3 series of measurements (whose values span 0.8 eV), and the barrier for holes is within 0.1 eV of the median of 2 series of measurements (whose values span 0.8 eV). In the check's Al₀.₆₄Ti₀.₃₆O₁.₆₈ on GaN, the insulator's conduction edge over the channel's valence edge is 1.55 eV above one group's measured value, and the barrier for holes is 0.66 eV above one group's measured value. This design may miss by another amount.", "quench_ps": 13.8, "partly_crystallised": false, "strongest_bragg_peak_of_the_cations": 0.2, "barriers_ev": {"electrons": 1.645, "holes": 0.755}, "r2scan_gap_at_one_k_point_ev": 1.683, "largest_force_left_ev_angstrom": 0.063, "structure_from_learned_potential": {"lattice_angstrom": [[9.567, 5.524, 0.0], [-9.567, 5.524, 0.0], [0.0, 0.0, 50.435]], "sites_fractional": [["Ga", 0.0078, 0.5067, 0.5571], ["Ga", 0.1681, 0.8338, 0.5568], ["Ga", 0.9951, 0.9991, 0.5569], ["Ga", 0.1728, 0.3364, 0.5569], ["Ga", 0.341, 0.6716, 0.5572], ["Ga", 0.3257, 0.1626, 0.5538], ["Ga", 0.5169, 0.4991, 0.5528], ["Ga", 0.6707, 0.8332, 0.5577], ["Ga", 0.5036, 0.0067, 0.5553], ["Ga", 0.6664, 0.347, 0.5539], ["Ga", 0.8159, 0.6486, 0.5549], ["Ga", 0.8371, 0.1781, 0.5587], ["N", 0.1741, 0.6719, 0.5435], ["N", 0.3306, 0.998, 0.543], ["N", 0.1614, 0.1649, 0.5427], ["N", 0.3447, 0.5033, 0.545], ["N", 0.506, 0.8389, 0.5443], ["N", 0.4917, 0.3239, 0.5413], ["N", 0.6689, 0.6723, 0.541], ["N", 0.8322, 0.006, 0.5448], ["N", 0.6698, 0.1772, 0.544], ["N", 0.8417, 0.5001, 0.5422], ["N", 0.9928, 0.8249, 0.5464], ["N", 0.0076, 0.34, 0.5445], ["Ga", 0.1676, 0.6673, 0.5051], ["Ga", 0.333, 0.9992, 0.5045], ["Ga", 0.1654, 0.1667, 0.5045], ["Ga", 0.3342, 0.5005, 0.5053], ["Ga", 0.501, 0.8336, 0.5054], ["Ga", 0.4987, 0.3316, 0.5032], ["Ga", 0.6673, 0.6686, 0.5033], ["Ga", 0.8328, 0.0011, 0.5058], ["Ga", 0.6679, 0.1679, 0.5051], ["Ga", 0.8354, 0.5002, 0.5039], ["Ga", 0.9994, 0.8325, 0.5057], ["Ga", 0.0005, 0.3339, 0.5056], ["N", 0.0, 0.5, 0.4921], ["N", 0.1667, 0.8333, 0.4921], ["N", 0.0, 0.0, 0.4921], ["N", 0.1667, 0.3333, 0.4921], ["N", 0.3333, 0.6667, 0.4921], ["N", 0.3333, 0.1667, 0.4921], ["N", 0.5, 0.5, 0.4921], ["N", 0.6667, 0.8333, 0.4921], ["N", 0.5, 0.0, 0.4921], ["N", 0.6667, 0.3333, 0.4921], ["N", 0.8333, 0.6667, 0.4921], ["N", 0.8333, 0.1667, 0.4921], ["Ga", 0.0, 0.5, 0.4533], ["Ga", 0.1667, 0.8333, 0.4533], ["Ga", 0.0, 0.0, 0.4533], ["Ga", 0.1667, 0.3333, 0.4533], ["Ga", 0.3333, 0.6667, 0.4533], ["Ga", 0.3333, 0.1667, 0.4533], ["Ga", 0.5, 0.5, 0.4533], ["Ga", 0.6667, 0.8333, 0.4533], ["Ga", 0.5, 0.0, 0.4533], ["Ga", 0.6667, 0.3333, 0.4533], ["Ga", 0.8333, 0.6667, 0.4533], ["Ga", 0.8333, 0.1667, 0.4533], ["N", 0.1667, 0.6667, 0.4406], ["N", 0.3333, 1.0, 0.4406], ["N", 0.1667, 0.1667, 0.4406], ["N", 0.3333, 0.5, 0.4406], ["N", 0.5, 0.8333, 0.4406], ["N", 0.5, 0.3333, 0.4406], ["N", 0.6667, 0.6667, 0.4406], ["N", 0.8333, 1.0, 0.4406], ["N", 0.6667, 0.1667, 0.4406], ["N", 0.8333, 0.5, 0.4406], ["N", 0.0, 0.8333, 0.4406], ["N", 1.0, 0.3333, 0.4406], ["Ga", 0.1667, 0.6667, 0.4018], ["Ga", 0.3333, 1.0, 0.4018], ["Ga", 0.1667, 0.1667, 0.4018], ["Ga", 0.3333, 0.5, 0.4018], ["Ga", 0.5, 0.8333, 0.4018], ["Ga", 0.5, 0.3333, 0.4018], ["Ga", 0.6667, 0.6667, 0.4018], ["Ga", 0.8333, 1.0, 0.4018], ["Ga", 0.6667, 0.1667, 0.4018], ["Ga", 0.8333, 0.5, 0.4018], ["Ga", 0.0, 0.8333, 0.4018], ["Ga", 1.0, 0.3333, 0.4018], ["N", 0.0, 0.5, 0.3891], ["N", 0.1667, 0.8333, 0.3891], ["N", 0.0, 0.0, 0.3891], ["N", 0.1667, 0.3333, 0.3891], ["N", 0.3333, 0.6667, 0.3891], ["N", 0.3333, 0.1667, 0.3891], ["N", 0.5, 0.5, 0.3891], ["N", 0.6667, 0.8333, 0.3891], ["N", 0.5, 0.0, 0.3891], ["N", 0.6667, 0.3333, 0.3891], ["N", 0.8333, 0.6667, 0.3891], ["N", 0.8333, 0.1667, 0.3891], ["Ga", 0.0, 0.5, 0.3503], ["Ga", 0.1667, 0.8333, 0.3503], ["Ga", 0.0, 0.0, 0.3503], ["Ga", 0.1667, 0.3333, 0.3503], ["Ga", 0.3333, 0.6667, 0.3503], ["Ga", 0.3333, 0.1667, 0.3503], ["Ga", 0.5, 0.5, 0.3503], ["Ga", 0.6667, 0.8333, 0.3503], ["Ga", 0.5, 0.0, 0.3503], ["Ga", 0.6667, 0.3333, 0.3503], ["Ga", 0.8333, 0.6667, 0.3503], ["Ga", 0.8333, 0.1667, 0.3503], ["N", 0.1667, 0.6667, 0.3376], ["N", 0.3333, 1.0, 0.3376], ["N", 0.1667, 0.1667, 0.3376], ["N", 0.3333, 0.5, 0.3376], ["N", 0.5, 0.8333, 0.3376], ["N", 0.5, 0.3333, 0.3376], ["N", 0.6667, 0.6667, 0.3376], ["N", 0.8333, 1.0, 0.3376], ["N", 0.6667, 0.1667, 0.3376], ["N", 0.8333, 0.5, 0.3376], ["N", 0.0, 0.8333, 0.3376], ["N", 1.0, 0.3333, 0.3376], ["H", 0.3333, 1.0, 0.3174], ["H", 0.1667, 0.1667, 0.3174], ["H", 0.3333, 0.5, 0.3174], ["H", 0.5, 0.8333, 0.3174], ["H", 0.6667, 0.6667, 0.3174], ["H", 0.6667, 0.1667, 0.3174], ["H", 0.8333, 0.5, 0.3174], ["H", 0.0, 0.8333, 0.3174], ["H", 1.0, 0.3333, 0.3174], ["Ga", 0.9857, 0.4823, 0.0015], ["Ga", 0.163, 0.8328, 0.0026], ["Ga", 0.0046, 0.0042, 0.0004], ["Ga", 0.1698, 0.3329, 0.9993], ["Ga", 0.332, 0.6636, 0.0016], ["Ga", 0.3417, 0.1715, 0.0002], ["Ga", 0.5059, 0.505, 0.9981], ["Ga", 0.6675, 0.8375, 0.9975], ["Ga", 0.4934, 0.9938, 0.9977], ["Ga", 0.6848, 0.3343, 0.0007], ["Ga", 0.8329, 0.6712, 0.9997], ["Ga", 0.8323, 0.1845, 0.0039], ["N", 0.1576, 0.6589, 0.0121], ["N", 0.3337, 0.9993, 0.0132], ["N", 0.1728, 0.1698, 0.013], ["N", 0.3369, 0.4983, 0.0123], ["N", 0.5009, 0.8336, 0.0122], ["N", 0.5129, 0.3393, 0.0106], ["N", 0.6678, 0.673, 0.0125], ["N", 0.8349, 0.0096, 0.0104], ["N", 0.6537, 0.1567, 0.0137], ["N", 0.8352, 0.5081, 0.0137], ["N", 0.9976, 0.8351, 0.0134], ["N", 0.0085, 0.3339, 0.0153], ["Ga", 0.1653, 0.6653, 0.0514], ["Ga", 0.3346, 0.0007, 0.0515], ["Ga", 0.1676, 0.1675, 0.0513], ["Ga", 0.334, 0.4992, 0.0511], ["Ga", 0.5012, 0.8344, 0.0509], ["Ga", 0.5019, 0.3348, 0.0506], ["Ga", 0.6664, 0.6674, 0.0509], ["Ga", 0.8332, 0.0003, 0.0508], ["Ga", 0.6633, 0.1646, 0.0522], ["Ga", 0.8336, 0.5017, 0.0521], ["Ga", 0.9992, 0.8332, 0.0519], ["Ga", 0.0024, 0.334, 0.0529], ["N", 0.0, 0.5, 0.0642], ["N", 0.1667, 0.8333, 0.0642], ["N", 0.0, 0.0, 0.0642], ["N", 0.1667, 0.3333, 0.0642], ["N", 0.3333, 0.6667, 0.0642], ["N", 0.3333, 0.1667, 0.0642], ["N", 0.5, 0.5, 0.0642], ["N", 0.6667, 0.8333, 0.0642], ["N", 0.5, 0.0, 0.0642], ["N", 0.6667, 0.3333, 0.0642], ["N", 0.8333, 0.6667, 0.0642], ["N", 0.8333, 0.1667, 0.0642], ["Ga", 0.0, 0.5, 0.103], ["Ga", 0.1667, 0.8333, 0.103], ["Ga", 0.0, 0.0, 0.103], ["Ga", 0.1667, 0.3333, 0.103], ["Ga", 0.3333, 0.6667, 0.103], ["Ga", 0.3333, 0.1667, 0.103], ["Ga", 0.5, 0.5, 0.103], ["Ga", 0.6667, 0.8333, 0.103], ["Ga", 0.5, 0.0, 0.103], ["Ga", 0.6667, 0.3333, 0.103], ["Ga", 0.8333, 0.6667, 0.103], ["Ga", 0.8333, 0.1667, 0.103], ["N", 0.1667, 0.6667, 0.1157], ["N", 0.3333, 1.0, 0.1157], ["N", 0.1667, 0.1667, 0.1157], ["N", 0.3333, 0.5, 0.1157], ["N", 0.5, 0.8333, 0.1157], ["N", 0.5, 0.3333, 0.1157], ["N", 0.6667, 0.6667, 0.1157], ["N", 0.8333, 1.0, 0.1157], ["N", 0.6667, 0.1667, 0.1157], ["N", 0.8333, 0.5, 0.1157], ["N", 0.0, 0.8333, 0.1157], ["N", 1.0, 0.3333, 0.1157], ["Ga", 0.1667, 0.6667, 0.1545], ["Ga", 0.3333, 1.0, 0.1545], ["Ga", 0.1667, 0.1667, 0.1545], ["Ga", 0.3333, 0.5, 0.1545], ["Ga", 0.5, 0.8333, 0.1545], ["Ga", 0.5, 0.3333, 0.1545], ["Ga", 0.6667, 0.6667, 0.1545], ["Ga", 0.8333, 1.0, 0.1545], ["Ga", 0.6667, 0.1667, 0.1545], ["Ga", 0.8333, 0.5, 0.1545], ["Ga", 0.0, 0.8333, 0.1545], ["Ga", 1.0, 0.3333, 0.1545], ["N", 0.0, 0.5, 0.1672], ["N", 0.1667, 0.8333, 0.1672], ["N", 0.0, 0.0, 0.1672], ["N", 0.1667, 0.3333, 0.1672], ["N", 0.3333, 0.6667, 0.1672], ["N", 0.3333, 0.1667, 0.1672], ["N", 0.5, 0.5, 0.1672], ["N", 0.6667, 0.8333, 0.1672], ["N", 0.5, 0.0, 0.1672], ["N", 0.6667, 0.3333, 0.1672], ["N", 0.8333, 0.6667, 0.1672], ["N", 0.8333, 0.1667, 0.1672], ["Ga", 0.0, 0.5, 0.206], ["Ga", 0.1667, 0.8333, 0.206], ["Ga", 0.0, 0.0, 0.206], ["Ga", 0.1667, 0.3333, 0.206], ["Ga", 0.3333, 0.6667, 0.206], ["Ga", 0.3333, 0.1667, 0.206], ["Ga", 0.5, 0.5, 0.206], ["Ga", 0.6667, 0.8333, 0.206], ["Ga", 0.5, 0.0, 0.206], ["Ga", 0.6667, 0.3333, 0.206], ["Ga", 0.8333, 0.6667, 0.206], ["Ga", 0.8333, 0.1667, 0.206], ["N", 0.1667, 0.6667, 0.2187], ["N", 0.3333, 1.0, 0.2187], ["N", 0.1667, 0.1667, 0.2187], ["N", 0.3333, 0.5, 0.2187], ["N", 0.5, 0.8333, 0.2187], ["N", 0.5, 0.3333, 0.2187], ["N", 0.6667, 0.6667, 0.2187], ["N", 0.8333, 1.0, 0.2187], ["N", 0.6667, 0.1667, 0.2187], ["N", 0.8333, 0.5, 0.2187], ["N", 0.0, 0.8333, 0.2187], ["N", 1.0, 0.3333, 0.2187], ["H", 0.3333, 1.0, 0.2389], ["H", 0.1667, 0.1667, 0.2389], ["H", 0.3333, 0.5, 0.2389], ["H", 0.5, 0.8333, 0.2389], ["H", 0.6667, 0.6667, 0.2389], ["H", 0.6667, 0.1667, 0.2389], ["H", 0.8333, 0.5, 0.2389], ["H", 0.0, 0.8333, 0.2389], ["H", 1.0, 0.3333, 0.2389], ["O", 0.2046, 0.8511, 0.596], ["Ba", 0.6495, 0.3207, 0.6285], ["O", 0.1921, 0.0072, 0.9197], ["O", 0.9017, 0.9199, 0.7833], ["O", 0.1745, 0.1096, 0.6921], ["O", 0.9064, 0.5273, 0.7757], ["Ba", 0.6998, 0.8252, 0.7023], ["O", 0.8324, 0.2035, 0.5942], ["O", 0.4805, 0.7205, 0.6548], ["O", 0.0162, 0.0119, 0.5928], ["O", 0.867, 0.1697, 0.8446], ["O", 0.7416, 0.1874, 0.9009], ["O", 0.8184, 0.0152, 0.7378], ["Al", 0.3114, 0.8209, 0.9529], ["Ba", 0.4743, 0.164, 0.9192], ["Ba", 0.1395, 0.5734, 0.7909], ["O", 0.6946, 0.3199, 0.8594], ["O", 0.4991, 0.0317, 0.5911], ["Al", 0.7516, 0.9129, 0.7666], ["O", 0.3261, 0.6523, 0.7515], ["O", 0.2359, 0.7428, 0.9229], ["Ba", 0.7951, 0.901, 0.8349], ["O", 0.4443, 0.637, 0.7981], ["O", 0.1801, 0.8584, 0.9656], ["Al", 0.1609, 0.2285, 0.67], ["Ba", 0.4147, 0.5752, 0.8493], ["Al", 0.1639, 0.1638, 0.6048], ["Ba", 0.8623, 0.6827, 0.7506], ["Ba", 0.4657, 0.3953, 0.7102], ["O", 0.4042, 0.215, 0.8726], ["O", 0.0894, 0.8952, 0.7292], ["Al", 0.4979, 0.8173, 0.8057], ["Al", 0.0177, 0.7369, 0.8505], ["O", 0.0154, 0.58, 0.8417], ["Al", 0.0206, 0.2468, 0.8241], ["O", 0.3113, 0.4099, 0.667], ["O", 0.7151, 0.5641, 0.7063], ["Ba", 0.331, 0.3135, 0.7985], ["O", 0.919, 0.8132, 0.6803], ["Al", 0.1859, 0.6814, 0.6059], ["O", 0.9643, 0.3846, 0.8834], ["Ba", 0.3103, 0.511, 0.9336], ["O", 0.8188, 0.6642, 0.9634], ["Al", 0.7894, 0.3592, 0.8884], ["O", 0.9205, 0.0826, 0.8948], ["O", 0.6762, 0.7953, 0.5927], ["Ba", 0.4443, 0.0188, 0.8429], ["Al", 0.8229, 0.6196, 0.6785], ["O", 0.1438, 0.3367, 0.9635], ["Ba", 0.3208, 0.936, 0.7567], ["O", 0.414, 0.4414, 0.7559], ["Al", 0.6775, 0.6753, 0.95], ["Ba", 0.0201, 0.3522, 0.6286], ["O", 0.9445, 0.5565, 0.6797], ["Al", 0.1214, 0.6675, 0.6725], ["O", 0.1684, 0.8285, 0.871], ["O", 0.0731, 0.1194, 0.8236], ["O", 0.2047, 0.0644, 0.7811], ["O", 0.6832, 0.8337, 0.9606], ["Al", 0.2769, 0.7857, 0.8895], ["Ba", 0.4394, 0.949, 0.6698], ["O", 0.5904, 0.5115, 0.8658], ["O", 0.1904, 0.3252, 0.593], ["Ba", 0.848, 0.2847, 0.6993], ["Al", 0.1841, 0.0209, 0.9533], ["O", 0.4437, 0.9313, 0.8903], ["Al", 0.3526, 0.0267, 0.6056], ["O", 0.4489, 0.8848, 0.717], ["O", 0.4738, 0.9727, 0.9602], ["O", 0.3088, 0.1487, 0.591], ["O", 0.3272, 0.6685, 0.5935], ["Al", 0.3613, 0.5846, 0.6753], ["O", 0.4492, 0.6181, 0.7063], ["Ba", 0.4956, 0.5783, 0.6178], ["O", 0.5182, 0.5333, 0.9617], ["Al", 0.8774, 0.1941, 0.879], ["O", 0.1269, 0.1576, 0.638], ["O", 0.5402, 0.8306, 0.8402], ["O", 0.659, 0.9394, 0.7917], ["O", 0.0274, 0.0061, 0.9643], ["Ba", 0.9268, 0.1517, 0.9446], ["Al", 0.0603, 0.9828, 0.802], ["Ba", 0.7805, 0.3399, 0.8072], ["O", 0.659, 0.491, 0.5789], ["O", 0.3648, 0.8559, 0.8009], ["Al", 0.361, 0.7047, 0.7189], ["O", 0.0273, 0.2582, 0.6802], ["Al", 0.7257, 0.5997, 0.8885], ["O", 0.7721, 0.4854, 0.9052], ["Ba", 0.0736, 0.1251, 0.7421], ["Ba", 0.9923, 0.7295, 0.9241], ["O", 0.2392, 0.631, 0.6907], ["Ba", 0.672, 0.9898, 0.6193], ["Ba", 0.1391, 0.0624, 0.8748], ["O", 0.8794, 0.7245, 0.8716], ["O", 0.3387, 0.1643, 0.9641], ["O", 0.5219, 0.3063, 0.8207], ["Al", 0.5487, 0.3418, 0.8546], ["O", 0.4084, 0.0944, 0.6365], ["O", 0.2471, 0.6215, 0.8773], ["Ba", 0.6298, 0.9101, 0.9121], ["O", 0.1451, 0.4013, 0.8417], ["O", 0.1591, 0.6486, 0.6395], ["Al", 0.0925, 0.9196, 0.6948], ["O", 0.0076, 0.3049, 0.7934], ["Ba", 0.959, 0.8146, 0.6275], ["Al", 0.4605, 0.6152, 0.7631], ["O", 0.1752, 0.8452, 0.6766], ["O", 0.0231, 0.5524, 0.5925], ["O", 0.6374, 0.7391, 0.7543], ["O", 0.7386, 0.5801, 0.6473], ["O", 0.0342, 0.8536, 0.8252], ["O", 0.6816, 0.6829, 0.9144], ["Al", 0.0918, 0.5023, 0.8606], ["O", 0.3211, 0.68, 0.966], ["O", 0.8354, 0.3264, 0.9777], ["O", 0.7155, 0.1819, 0.6577]]}, "structure_after_r2scan": {"lattice_angstrom": [[9.567, 5.524, 0.0], [-9.567, 5.524, 0.0], [0.0, 0.0, 50.435]], "sites_fractional": [["Ga", 0.0064, 0.5052, 0.5569], ["Ga", 0.1675, 0.8323, 0.5567], ["Ga", 0.9948, 0.998, 0.5567], ["Ga", 0.1724, 0.3349, 0.557], ["Ga", 0.3397, 0.6698, 0.5576], ["Ga", 0.3259, 0.1616, 0.5538], ["Ga", 0.516, 0.4976, 0.5534], ["Ga", 0.6701, 0.8318, 0.558], ["Ga", 0.5031, 0.0053, 0.5555], ["Ga", 0.6658, 0.3457, 0.5543], ["Ga", 0.816, 0.6479, 0.5552], ["Ga", 0.8358, 0.1759, 0.5591], ["N", 0.1733, 0.6705, 0.5434], ["N", 0.3303, 0.997, 0.5429], ["N", 0.1619, 0.1642, 0.5426], ["N", 0.344, 0.5023, 0.5451], ["N", 0.5049, 0.8373, 0.5445], ["N", 0.4918, 0.3234, 0.5413], ["N", 0.6684, 0.6707, 0.5413], ["N", 0.8316, 0.0045, 0.5448], ["N", 0.6693, 0.1761, 0.5441], ["N", 0.8401, 0.4991, 0.5422], ["N", 0.993, 0.8241, 0.5462], ["N", 0.0065, 0.3381, 0.5447], ["Ga", 0.1677, 0.6673, 0.5051], ["Ga", 0.333, 0.9991, 0.5045], ["Ga", 0.1655, 0.1667, 0.5046], ["Ga", 0.3343, 0.5005, 0.5055], ["Ga", 0.5009, 0.8334, 0.5056], ["Ga", 0.4988, 0.3317, 0.5033], ["Ga", 0.6673, 0.6685, 0.5036], ["Ga", 0.8327, 0.001, 0.5059], ["Ga", 0.6679, 0.1681, 0.5053], ["Ga", 0.8351, 0.5001, 0.504], ["Ga", 0.9992, 0.8321, 0.5058], ["Ga", 0.0004, 0.3336, 0.5058], ["N", 0.0, 0.5, 0.4921], ["N", 0.1667, 0.8333, 0.4921], ["N", 0.0, 0.0, 0.4921], ["N", 0.1667, 0.3333, 0.4921], ["N", 0.3333, 0.6667, 0.4921], ["N", 0.3333, 0.1667, 0.4921], ["N", 0.5, 0.5, 0.4921], ["N", 0.6667, 0.8333, 0.4921], ["N", 0.5, 0.0, 0.4921], ["N", 0.6667, 0.3333, 0.4921], ["N", 0.8333, 0.6667, 0.4921], ["N", 0.8333, 0.1667, 0.4921], ["Ga", 0.0, 0.5, 0.4533], ["Ga", 0.1667, 0.8333, 0.4533], ["Ga", 0.0, 0.0, 0.4533], ["Ga", 0.1667, 0.3333, 0.4533], ["Ga", 0.3333, 0.6667, 0.4533], ["Ga", 0.3333, 0.1667, 0.4533], ["Ga", 0.5, 0.5, 0.4533], ["Ga", 0.6667, 0.8333, 0.4533], ["Ga", 0.5, 0.0, 0.4533], ["Ga", 0.6667, 0.3333, 0.4533], ["Ga", 0.8333, 0.6667, 0.4533], ["Ga", 0.8333, 0.1667, 0.4533], ["N", 0.1667, 0.6667, 0.4406], ["N", 0.3333, 1.0, 0.4406], ["N", 0.1667, 0.1667, 0.4406], ["N", 0.3333, 0.5, 0.4406], ["N", 0.5, 0.8333, 0.4406], ["N", 0.5, 0.3333, 0.4406], ["N", 0.6667, 0.6667, 0.4406], ["N", 0.8333, 1.0, 0.4406], ["N", 0.6667, 0.1667, 0.4406], ["N", 0.8333, 0.5, 0.4406], ["N", 0.0, 0.8333, 0.4406], ["N", 1.0, 0.3333, 0.4406], ["Ga", 0.1667, 0.6667, 0.4018], ["Ga", 0.3333, 1.0, 0.4018], ["Ga", 0.1667, 0.1667, 0.4018], ["Ga", 0.3333, 0.5, 0.4018], ["Ga", 0.5, 0.8333, 0.4018], ["Ga", 0.5, 0.3333, 0.4018], ["Ga", 0.6667, 0.6667, 0.4018], ["Ga", 0.8333, 1.0, 0.4018], ["Ga", 0.6667, 0.1667, 0.4018], ["Ga", 0.8333, 0.5, 0.4018], ["Ga", 0.0, 0.8333, 0.4018], ["Ga", 1.0, 0.3333, 0.4018], ["N", 0.0, 0.5, 0.3891], ["N", 0.1667, 0.8333, 0.3891], ["N", 0.0, 0.0, 0.3891], ["N", 0.1667, 0.3333, 0.3891], ["N", 0.3333, 0.6667, 0.3891], ["N", 0.3333, 0.1667, 0.3891], ["N", 0.5, 0.5, 0.3891], ["N", 0.6667, 0.8333, 0.3891], ["N", 0.5, 0.0, 0.3891], ["N", 0.6667, 0.3333, 0.3891], ["N", 0.8333, 0.6667, 0.3891], ["N", 0.8333, 0.1667, 0.3891], ["Ga", 0.0, 0.5, 0.3503], ["Ga", 0.1667, 0.8333, 0.3503], ["Ga", 0.0, 0.0, 0.3503], ["Ga", 0.1667, 0.3333, 0.3503], ["Ga", 0.3333, 0.6667, 0.3503], ["Ga", 0.3333, 0.1667, 0.3503], ["Ga", 0.5, 0.5, 0.3503], ["Ga", 0.6667, 0.8333, 0.3503], ["Ga", 0.5, 0.0, 0.3503], ["Ga", 0.6667, 0.3333, 0.3503], ["Ga", 0.8333, 0.6667, 0.3503], ["Ga", 0.8333, 0.1667, 0.3503], ["N", 0.1667, 0.6667, 0.3376], ["N", 0.3333, 1.0, 0.3376], ["N", 0.1667, 0.1667, 0.3376], ["N", 0.3333, 0.5, 0.3376], ["N", 0.5, 0.8333, 0.3376], ["N", 0.5, 0.3333, 0.3376], ["N", 0.6667, 0.6667, 0.3376], ["N", 0.8333, 1.0, 0.3376], ["N", 0.6667, 0.1667, 0.3376], ["N", 0.8333, 0.5, 0.3376], ["N", 0.0, 0.8333, 0.3376], ["N", 1.0, 0.3333, 0.3376], ["H", 0.3333, 1.0, 0.3174], ["H", 0.1667, 0.1667, 0.3174], ["H", 0.3333, 0.5, 0.3174], ["H", 0.5, 0.8333, 0.3174], ["H", 0.6667, 0.6667, 0.3174], ["H", 0.6667, 0.1667, 0.3174], ["H", 0.8333, 0.5, 0.3174], ["H", 0.0, 0.8333, 0.3174], ["H", 1.0, 0.3333, 0.3174], ["Ga", 0.9848, 0.4821, 0.0015], ["Ga", 0.1611, 0.8311, 0.0026], ["Ga", 0.003, 0.0026, 0.0003], ["Ga", 0.1667, 0.3313, 0.9992], ["Ga", 0.3307, 0.6621, 0.0017], ["Ga", 0.3389, 0.1692, 0.9997], ["Ga", 0.5029, 0.5029, 0.9982], ["Ga", 0.6654, 0.8348, 0.9973], ["Ga", 0.4909, 0.9917, 0.9977], ["Ga", 0.6829, 0.3334, 0.0004], ["Ga", 0.8307, 0.6688, 0.9998], ["Ga", 0.8307, 0.1839, 0.0035], ["N", 0.1567, 0.6584, 0.0123], ["N", 0.3319, 0.9979, 0.0132], ["N", 0.1711, 0.1685, 0.0129], ["N", 0.3344, 0.4964, 0.0124], ["N", 0.5001, 0.8325, 0.0122], ["N", 0.5104, 0.3371, 0.0105], ["N", 0.6659, 0.6711, 0.0126], ["N", 0.8332, 0.0085, 0.0101], ["N", 0.6521, 0.1558, 0.0136], ["N", 0.8336, 0.506, 0.0139], ["N", 0.9958, 0.8335, 0.0134], ["N", 0.0062, 0.3332, 0.0154], ["Ga", 0.165, 0.6651, 0.0514], ["Ga", 0.3344, 0.0006, 0.0514], ["Ga", 0.1675, 0.1674, 0.0512], ["Ga", 0.3335, 0.4988, 0.0511], ["Ga", 0.5012, 0.8344, 0.0508], ["Ga", 0.5016, 0.3344, 0.0504], ["Ga", 0.6661, 0.6673, 0.0509], ["Ga", 0.8328, 0.0002, 0.0505], ["Ga", 0.6631, 0.1645, 0.0521], ["Ga", 0.8334, 0.5015, 0.0521], ["Ga", 0.9989, 0.833, 0.0517], ["Ga", 0.0022, 0.334, 0.0529], ["N", 0.0, 0.5, 0.0642], ["N", 0.1667, 0.8333, 0.0642], ["N", 0.0, 0.0, 0.0642], ["N", 0.1667, 0.3333, 0.0642], ["N", 0.3333, 0.6667, 0.0642], ["N", 0.3333, 0.1667, 0.0642], ["N", 0.5, 0.5, 0.0642], ["N", 0.6667, 0.8333, 0.0642], ["N", 0.5, 0.0, 0.0642], ["N", 0.6667, 0.3333, 0.0642], ["N", 0.8333, 0.6667, 0.0642], ["N", 0.8333, 0.1667, 0.0642], ["Ga", 0.0, 0.5, 0.103], ["Ga", 0.1667, 0.8333, 0.103], ["Ga", 0.0, 0.0, 0.103], ["Ga", 0.1667, 0.3333, 0.103], ["Ga", 0.3333, 0.6667, 0.103], ["Ga", 0.3333, 0.1667, 0.103], ["Ga", 0.5, 0.5, 0.103], ["Ga", 0.6667, 0.8333, 0.103], ["Ga", 0.5, 0.0, 0.103], ["Ga", 0.6667, 0.3333, 0.103], ["Ga", 0.8333, 0.6667, 0.103], ["Ga", 0.8333, 0.1667, 0.103], ["N", 0.1667, 0.6667, 0.1157], ["N", 0.3333, 1.0, 0.1157], ["N", 0.1667, 0.1667, 0.1157], ["N", 0.3333, 0.5, 0.1157], ["N", 0.5, 0.8333, 0.1157], ["N", 0.5, 0.3333, 0.1157], ["N", 0.6667, 0.6667, 0.1157], ["N", 0.8333, 1.0, 0.1157], ["N", 0.6667, 0.1667, 0.1157], ["N", 0.8333, 0.5, 0.1157], ["N", 0.0, 0.8333, 0.1157], ["N", 1.0, 0.3333, 0.1157], ["Ga", 0.1667, 0.6667, 0.1545], ["Ga", 0.3333, 1.0, 0.1545], ["Ga", 0.1667, 0.1667, 0.1545], ["Ga", 0.3333, 0.5, 0.1545], ["Ga", 0.5, 0.8333, 0.1545], ["Ga", 0.5, 0.3333, 0.1545], ["Ga", 0.6667, 0.6667, 0.1545], ["Ga", 0.8333, 1.0, 0.1545], ["Ga", 0.6667, 0.1667, 0.1545], ["Ga", 0.8333, 0.5, 0.1545], ["Ga", 0.0, 0.8333, 0.1545], ["Ga", 1.0, 0.3333, 0.1545], ["N", 0.0, 0.5, 0.1672], ["N", 0.1667, 0.8333, 0.1672], ["N", 0.0, 0.0, 0.1672], ["N", 0.1667, 0.3333, 0.1672], ["N", 0.3333, 0.6667, 0.1672], ["N", 0.3333, 0.1667, 0.1672], ["N", 0.5, 0.5, 0.1672], ["N", 0.6667, 0.8333, 0.1672], ["N", 0.5, 0.0, 0.1672], ["N", 0.6667, 0.3333, 0.1672], ["N", 0.8333, 0.6667, 0.1672], ["N", 0.8333, 0.1667, 0.1672], ["Ga", 0.0, 0.5, 0.206], ["Ga", 0.1667, 0.8333, 0.206], ["Ga", 0.0, 0.0, 0.206], ["Ga", 0.1667, 0.3333, 0.206], ["Ga", 0.3333, 0.6667, 0.206], ["Ga", 0.3333, 0.1667, 0.206], ["Ga", 0.5, 0.5, 0.206], ["Ga", 0.6667, 0.8333, 0.206], ["Ga", 0.5, 0.0, 0.206], ["Ga", 0.6667, 0.3333, 0.206], ["Ga", 0.8333, 0.6667, 0.206], ["Ga", 0.8333, 0.1667, 0.206], ["N", 0.1667, 0.6667, 0.2187], ["N", 0.3333, 1.0, 0.2187], ["N", 0.1667, 0.1667, 0.2187], ["N", 0.3333, 0.5, 0.2187], ["N", 0.5, 0.8333, 0.2187], ["N", 0.5, 0.3333, 0.2187], ["N", 0.6667, 0.6667, 0.2187], ["N", 0.8333, 1.0, 0.2187], ["N", 0.6667, 0.1667, 0.2187], ["N", 0.8333, 0.5, 0.2187], ["N", 0.0, 0.8333, 0.2187], ["N", 1.0, 0.3333, 0.2187], ["H", 0.3333, 1.0, 0.2389], ["H", 0.1667, 0.1667, 0.2389], ["H", 0.3333, 0.5, 0.2389], ["H", 0.5, 0.8333, 0.2389], ["H", 0.6667, 0.6667, 0.2389], ["H", 0.6667, 0.1667, 0.2389], ["H", 0.8333, 0.5, 0.2389], ["H", 0.0, 0.8333, 0.2389], ["H", 1.0, 0.3333, 0.2389], ["O", 0.2019, 0.8478, 0.5956], ["Ba", 0.6424, 0.3118, 0.6295], ["O", 0.1859, 0.995, 0.9195], ["O", 0.8875, 0.9001, 0.784], ["O", 0.1617, 0.103, 0.6927], ["O", 0.8949, 0.5107, 0.7754], ["Ba", 0.685, 0.8157, 0.7026], ["O", 0.828, 0.1979, 0.5947], ["O", 0.4735, 0.7155, 0.6558], ["O", 0.0164, 0.0099, 0.5925], ["O", 0.857, 0.1523, 0.8452], ["O", 0.7347, 0.1717, 0.9015], ["O", 0.8058, 0.9992, 0.7389], ["Al", 0.3064, 0.8139, 0.9529], ["Ba", 0.4671, 0.1472, 0.9181], ["Ba", 0.1269, 0.5537, 0.7914], ["O", 0.6846, 0.3027, 0.8604], ["O", 0.4979, 0.0295, 0.5912], ["Al", 0.738, 0.8954, 0.7674], ["O", 0.3082, 0.6295, 0.7518], ["O", 0.2292, 0.7303, 0.9233], ["Ba", 0.7813, 0.8834, 0.8351], ["O", 0.4302, 0.6176, 0.7984], ["O", 0.1749, 0.8513, 0.9656], ["Al", 0.1522, 0.2205, 0.6696], ["Ba", 0.4044, 0.5556, 0.8497], ["Al", 0.1638, 0.1603, 0.6048], ["Ba", 0.8462, 0.6673, 0.7507], ["Ba", 0.4527, 0.3861, 0.7101], ["O", 0.3913, 0.1961, 0.872], ["O", 0.0705, 0.8826, 0.7291], ["Al", 0.4845, 0.7973, 0.8063], ["Al", 0.0066, 0.7181, 0.8509], ["O", 0.005, 0.5616, 0.8421], ["Al", 0.0098, 0.2291, 0.8245], ["O", 0.3013, 0.4028, 0.6665], ["O", 0.7029, 0.5589, 0.7057], ["Ba", 0.3222, 0.2959, 0.799], ["O", 0.9065, 0.809, 0.6797], ["Al", 0.1817, 0.6782, 0.6059], ["O", 0.9563, 0.3691, 0.884], ["Ba", 0.3012, 0.5041, 0.9332], ["O", 0.8124, 0.6559, 0.9637], ["Al", 0.7818, 0.3438, 0.8892], ["O", 0.9147, 0.069, 0.8954], ["O", 0.6748, 0.796, 0.5931], ["Ba", 0.4285, 0.9989, 0.8426], ["Al", 0.8108, 0.6156, 0.6779], ["O", 0.1359, 0.3314, 0.9636], ["Ba", 0.2951, 0.9102, 0.7574], ["O", 0.4017, 0.4239, 0.7561], ["Al", 0.6713, 0.6667, 0.95], ["Ba", 0.0226, 0.3512, 0.6278], ["O", 0.9323, 0.552, 0.6789], ["Al", 0.1103, 0.6619, 0.6723], ["O", 0.1568, 0.8085, 0.8716], ["O", 0.0621, 0.1019, 0.824], ["O", 0.1916, 0.0459, 0.7818], ["O", 0.6799, 0.8272, 0.9604], ["Al", 0.2682, 0.7692, 0.8898], ["Ba", 0.4293, 0.9397, 0.671], ["O", 0.5791, 0.4912, 0.8668], ["O", 0.189, 0.3211, 0.593], ["Ba", 0.8477, 0.2858, 0.6991], ["Al", 0.179, 0.013, 0.9529], ["O", 0.4345, 0.9153, 0.8905], ["Al", 0.3497, 0.0216, 0.6054], ["O", 0.4267, 0.8687, 0.7185], ["O", 0.4679, 0.9669, 0.9604], ["O", 0.3091, 0.1463, 0.5911], ["O", 0.3233, 0.6651, 0.5938], ["Al", 0.3499, 0.5766, 0.6752], ["O", 0.4344, 0.6064, 0.7065], ["Ba", 0.5044, 0.5775, 0.6195], ["O", 0.511, 0.5288, 0.962], ["Al", 0.8702, 0.1793, 0.8794], ["O", 0.1258, 0.1473, 0.6379], ["O", 0.5267, 0.8098, 0.8409], ["O", 0.6469, 0.9203, 0.7929], ["O", 0.0238, 0.0006, 0.9642], ["Ba", 0.9203, 0.143, 0.9441], ["Al", 0.0471, 0.9644, 0.8026], ["Ba", 0.771, 0.3249, 0.8083], ["O", 0.6571, 0.4889, 0.5794], ["O", 0.3512, 0.8353, 0.8014], ["Al", 0.3435, 0.6886, 0.7195], ["O", 0.0165, 0.2517, 0.6773], ["Al", 0.7159, 0.581, 0.8891], ["O", 0.7629, 0.4687, 0.9062], ["Ba", 0.061, 0.1116, 0.7436], ["Ba", 0.9846, 0.7168, 0.9241], ["O", 0.2247, 0.6204, 0.6906], ["Ba", 0.6678, 0.9861, 0.6207], ["Ba", 0.1258, 0.0407, 0.8742], ["O", 0.8695, 0.7052, 0.8722], ["O", 0.3329, 0.1573, 0.9637], ["O", 0.5156, 0.2893, 0.8208], ["Al", 0.5389, 0.3234, 0.8548], ["O", 0.4018, 0.0839, 0.6366], ["O", 0.2382, 0.6041, 0.8781], ["Ba", 0.6238, 0.8944, 0.9108], ["O", 0.1338, 0.3836, 0.8421], ["O", 0.1524, 0.6462, 0.6394], ["Al", 0.0787, 0.9127, 0.6949], ["O", 0.9953, 0.2854, 0.7937], ["Ba", 0.9588, 0.8173, 0.628], ["Al", 0.4458, 0.5969, 0.7633], ["O", 0.1625, 0.8389, 0.6767], ["O", 0.0207, 0.5485, 0.5922], ["O", 0.6217, 0.723, 0.7547], ["O", 0.7271, 0.5775, 0.6466], ["O", 0.0226, 0.8366, 0.8261], ["O", 0.6745, 0.669, 0.9146], ["Al", 0.0833, 0.4861, 0.8612], ["O", 0.3169, 0.6743, 0.9663], ["O", 0.8337, 0.3255, 0.9774], ["O", 0.6971, 0.1708, 0.6603]]}, "definitions": "The barrier for holes is the channel's valence edge less the insulator's, and that for electrons is the insulator's conduction edge less the channel's. By our own rule, the glass's valence edge passes over one filled level for every 20 anions, which in oxides usually puts it 0.2 to 0.7 eV under the highest, and with nitrogen can put it further. Its conduction edge passes over up to as many empty levels that are spread over fewer than ten atoms.", "run_times": ["r²SCAN and HSE06 on the channel's crystal (4 atoms): 11 s on 16 vCPUs (Intel Xeon).", "melt, quench and vibrations of the glass with PET-MAD, 6 runs (108 atoms): 2,791 to 3,076 s each on 4 vCPUs (AMD EPYC).", "r²SCAN relaxation of the glass in the DFT code, 6 runs (108 atoms): 156 to 1,293 s each on 16 vCPUs (AMD EPYC, Intel Xeon).", "levels of the glass in the DFT code, once with HSE06 and twice with dielectric-dependent PBE0, 6 runs (108 atoms): 213 to 535 s each on 16 vCPUs (AMD EPYC, Intel Xeon).", "melt and quench of the insulator on the channel with PET-MAD, 10 runs (285 atoms): 631 to 1,203 s each on 16 vCPUs (AMD EPYC, Intel Xeon).", "r²SCAN relaxation of the stack in the DFT code, 10 runs (375 atoms): 346 to 986 s each on 16 vCPUs (AMD EPYC, Intel Xeon)."]}